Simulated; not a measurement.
{"material": "amorphous SiO₂/largely crystalline HfO₂ with an oxide layer of 50% Na and 50% Ti", "family": "dipole layers between amorphous silica and largely crystalline hafnia", "design": {"dopant": "Ti", "codopant": "Na", "share": 50}, "added_cations_1e14_per_cm2": {"Na": 3.63, "Ti": 3.63}, "method": "Learned potentials made this structure. NEP89 quenched the two films, and PET-MAD relaxed them, and then, with every mass set to 25 u, melted the middle of the stack at 5000 K, held it at 3200 K for 4.5 ps, cooled it to 1400 K in 9 ps and then to 100 K, and relaxed it. r²SCAN at 500 eV (PAW, Γ point, dipole correction) then relaxed it for up to 12 steps, towards 0.12 eV/Å. Atoms tagged 0 stayed where the potentials put them, and those tagged 2 moved as one body. The undoped stacks' and crystalline oxides' values were calculated beforehand in the DFT code, with the same PAW files. A threshold shift is the vacuum step of a blank, which is the same stack with a layer of HfO₂, less this stack's.", "check_against_measurements": "This method missed its check: for six elements, differences between mean shifts were 0.32 V off, where 0.25 was allowed and predicting no change gives 0.44. That supports a large change's direction, and not its size. The other quantities are unchecked. No measured shift was compared for Na. Measured with Ti alone, in other stacks: about +0.25 V for 1 nm of its oxide (Maeng et al., Applied Physics Letters 96, 082905, 2010).", "limits": "There is no silicon channel, gate metal or fixed charge, and the layer was put at the interface by hand. The potentials have no explicit long-range electrostatics. PET-MAD's energies favour large dipoles more than r²SCAN's do, so it probably exaggerates differences between layers. The slab's free faces can set its gap. The melt's height is fixed by an assumed volume for each oxide, which the added thickness mostly repeats.", "note": "This is one small glass. Its step scatters from glass to glass by 0.6 to 1.2 V, depending on the layer, so only the mean of many is a prediction. A state's shares are as the DFT code divides it among the atoms, and another division would give other shares.", "zero_of_the_shifts": "The blank only adds HfO₂ to HfO₂, which should shift nothing, yet its vacuum step lies 0.26 ± 0.05 V from that of the stack with no layer, for an unknown cause. So the zero of these shifts is unsure by about that much, and those from the blank were mostly more negative than the measured ones.", "threshold_shift_of_all_cells_V": {"mean": -0.97, "standard_error": 0.075, "cells": 127, "mean_from_the_stack_with_no_layer": -0.704}, "r2SCAN": {"vacuum_step_hafnia_less_silica_eV": -1.829, "slab_gap_eV": 3.514, "highest_filled_state_shares": {"O": 0.95, "Si": 0.05, "Hf": 0.0, "Na": 0.0, "Ti": 0.01}, "lowest_empty_state_shares": {"O": 0.21, "Si": 0.01, "Hf": 0.03, "Na": 0.0, "Ti": 0.75}, "threshold_shift_V": 0.285, "largest_force_left_eV_per_angstrom": 0.087, "dopants": {"Na": {"effective_coordination_number": 4.85, "oxygen_bond_angstrom": 2.405, "share_of_its_oxygens_on_Si": 0.55, "share_of_its_oxygens_on_Hf": 0.4}, "Ti": {"effective_coordination_number": 4.24, "oxygen_bond_angstrom": 1.866, "share_of_its_oxygens_on_Si": 0.56, "share_of_its_oxygens_on_Hf": 0.38}}, "Si_O_Si_bridges": 42, "oxygens_on_one_Si": 13, "O_O_bonds": 0}, "structure_from_the_learned_potentials": {"cell_angstrom": [10.5, 10.5, 28.0], "elements": "O Si Si Si O O O Si O O O O O O O Si O O Si Si O O Si O O Si O O Si O Si O Si O Si O O O Si O O O O O Si Si O O O Si O O O O Si O O Si O O O O O Si O Si O Si Si Si O O O O O Hf O Hf O O Hf Hf Hf Hf Hf O O O Hf O O O O Hf O Hf O O O O O O O O O O O O O Hf O Hf Hf O Hf Hf O O O O Hf Hf O O O Hf O O Hf O Hf Hf Hf O O O Hf O O O O Hf O O O Na O Ti Na O Ti O O Na Ti Ti O O O Na O O", "tags": "111010100110101011000100100011101000011111101111011010101000010100111010111121111111212121222221221212221222122122211111211122211122221122122121111111111111111111", "positions_angstrom": [[3.164, 5.997, 14.233], [6.991, 9.764, 10.253], [9.091, 5.474, 14.629], [6.634, 8.382, 7.294], [5.909, 1.855, 12.864], [3.826, 2.789, 8.609], [8.248, 9.24, 11.278], [9.465, 2.589, 8.062], [0.504, 2.255, 7.598], [8.172, 3.389, 11.441], [1.072, 5.503, 9.523], [0.215, 10.23, 7.555], [7.477, 1.134, 15.219], [9.564, 5.928, 5.874], [9.427, 2.174, 9.608], [0.152, 10.073, 5.92], [10.364, 4.321, 11.587], [5.785, 3.336, 10.655], [8.408, 1.641, 5.625], [4.251, 2.934, 7.069], [5.741, 6.997, 7.296], [7.262, 0.881, 10.183], [5.97, 5.375, 7.217], [7.142, 5.053, 6.153], [8.554, 5.477, 13.091], [5.689, 0.572, 5.887], [8.088, 7.968, 6.751], [10.138, 7.206, 8.185], [8.81, 5.028, 11.491], [2.076, 5.671, 11.981], [6.03, 4.874, 10.225], [8.391, 1.663, 7.26], [2.959, 2.239, 9.907], [6.766, 9.087, 8.736], [2.854, 0.858, 5.933], [1.548, 0.157, 5.261], [4.211, 0.313, 5.217], [1.742, 1.149, 9.674], [0.143, 6.827, 9.659], [4.19, 3.897, 12.659], [4.666, 5.649, 10.644], [1.19, 7.938, 12.931], [2.206, 3.473, 10.588], [4.683, 4.481, 6.77], [1.492, 8.796, 11.598], [4.585, 8.984, 12.25], [5.75, 4.061, 14.795], [7.255, 5.585, 10.996], [3.076, 2.492, 6.008], [8.386, 1.918, 10.825], [9.459, 6.432, 10.695], [6.43, 4.784, 8.653], [1.119, 8.008, 10.23], [9.149, 4.119, 7.665], [6.776, 4.13, 15.928], [2.651, 0.53, 7.543], [4.768, 7.408, 12.596], [9.586, 7.378, 6.651], [9.504, 0.503, 5.226], [8.792, 3.213, 5.226], [6.974, 1.133, 5.036], [3.923, 1.673, 11.089], [6.045, 9.573, 6.381], [4.947, 2.688, 11.862], [5.433, 1.809, 6.924], [8.686, 4.574, 6.171], [8.957, 1.094, 12.132], [9.383, 10.019, 12.27], [1.268, 4.702, 10.914], [1.196, 0.878, 8.177], [9.428, 9.497, 13.827], [10.424, 8.464, 5.754], [8.224, 2.614, 19.202], [6.388, 0.239, 17.388], [1.291, 2.578, 19.239], [8.354, 6.667, 17.492], [10.034, 1.216, 21.148], [3.0, 4.027, 18.805], [4.757, 7.836, 19.329], [4.842, 5.144, 19.045], [4.673, 1.306, 17.606], [10.047, 3.934, 18.763], [9.87, 9.291, 18.846], [6.492, 9.293, 18.858], [6.534, 4.995, 22.537], [10.107, 5.438, 17.319], [4.785, 8.947, 22.901], [3.063, 5.449, 17.239], [4.785, 7.579, 21.431], [2.922, 2.679, 17.253], [3.03, 3.744, 20.951], [6.534, 6.463, 21.142], [10.037, 3.744, 20.954], [10.033, 4.993, 22.54], [3.032, 1.215, 21.146], [8.168, 1.27, 17.304], [4.781, 3.698, 22.902], [1.286, 8.944, 22.903], [6.488, 7.85, 17.405], [10.033, 6.463, 21.147], [1.102, 10.381, 18.811], [1.286, 3.697, 22.914], [1.283, 0.886, 22.964], [8.284, 0.89, 22.962], [8.243, 10.465, 19.03], [8.28, 6.142, 22.961], [6.541, 3.742, 20.954], [4.785, 0.888, 22.956], [1.302, 5.107, 19.047], [4.784, 2.329, 21.43], [6.541, 8.992, 20.948], [1.332, 1.345, 17.439], [1.283, 7.578, 21.428], [1.283, 6.14, 22.961], [8.284, 7.58, 21.429], [1.305, 6.639, 17.559], [6.68, 2.915, 17.108], [4.637, 1.371, 15.531], [3.069, 0.141, 17.331], [1.327, 7.834, 19.24], [10.034, 10.24, 22.534], [2.998, 9.25, 18.848], [4.721, 10.354, 19.156], [4.83, 2.617, 19.204], [3.036, 6.464, 21.146], [6.536, 10.244, 22.533], [10.036, 8.993, 20.947], [8.547, 6.772, 15.421], [6.602, 4.013, 18.91], [8.299, 7.875, 19.259], [1.283, 2.331, 21.438], [8.286, 2.333, 21.435], [3.033, 10.24, 22.533], [8.289, 3.698, 22.912], [1.158, 7.666, 15.528], [10.041, 7.972, 17.325], [3.033, 4.992, 22.538], [6.538, 1.214, 21.143], [5.647, 9.389, 11.072], [4.786, 6.14, 22.964], [8.287, 8.947, 22.904], [4.77, 6.646, 17.694], [3.033, 8.992, 20.946], [3.196, 7.948, 17.317], [10.04, 2.409, 17.294], [3.608, 3.839, 15.093], [1.053, 0.037, 15.65], [3.896, 5.702, 12.351], [8.116, 2.704, 13.625], [8.264, 5.16, 18.952], [10.359, 9.254, 15.496], [0.201, 5.28, 14.52], [9.404, 10.232, 16.844], [3.152, 9.43, 15.312], [1.491, 6.529, 14.039], [5.871, 0.842, 14.399], [0.382, 9.983, 11.66], [4.992, 9.793, 13.626], [6.534, 5.368, 17.041], [7.207, 7.332, 12.513], [3.052, 9.265, 11.717], [8.349, 4.188, 15.407]]}, "structure_after_r2SCAN": {"cell_angstrom": [10.5, 10.5, 28.0], "elements": "O Si Si Si O O O Si O O O O O O O Si O O Si Si O O Si O O Si O O Si O Si O Si O Si O O O Si O O O O O Si Si O O O Si O O O O Si O O Si O O O O O Si O Si O Si Si Si O O O O O Hf O Hf O O Hf Hf Hf Hf Hf O O O Hf O O O O Hf O Hf O O O O O O O O O O O O O Hf O Hf Hf O Hf Hf O O O O Hf Hf O O O Hf O O Hf O Hf Hf Hf O O O Hf O O O O Hf O O O Na O Ti Na O Ti O O Na Ti Ti O O O Na O O", "tags": "111010100110101011000100100011101000011111101111011010101000010100111010111121111111212121222221221212221222122122211111211122211122221122122121111111111111111111", "positions_angstrom": [[3.072, 5.96, 14.196], [6.975, 9.758, 10.224], [9.001, 5.433, 14.544], [6.634, 8.382, 7.294], [5.898, 1.841, 12.793], [3.826, 2.789, 8.609], [8.257, 9.215, 11.169], [9.465, 2.589, 8.062], [0.504, 2.255, 7.598], [8.134, 3.364, 11.394], [1.082, 5.464, 9.479], [0.215, 10.23, 7.555], [7.398, 1.119, 15.068], [9.564, 5.928, 5.874], [9.424, 2.136, 9.594], [0.152, 10.073, 5.92], [10.333, 4.263, 11.508], [5.76, 3.333, 10.618], [8.408, 1.641, 5.625], [4.251, 2.934, 7.069], [5.741, 6.997, 7.296], [7.215, 0.878, 10.174], [5.97, 5.375, 7.217], [7.142, 5.053, 6.153], [8.54, 5.448, 12.999], [5.689, 0.572, 5.887], [8.088, 7.968, 6.751], [10.138, 7.206, 8.185], [8.788, 4.997, 11.419], [2.026, 5.616, 11.957], [6.002, 4.876, 10.21], [8.391, 1.663, 7.26], [2.95, 2.199, 9.876], [6.766, 9.087, 8.736], [2.854, 0.858, 5.933], [1.548, 0.157, 5.261], [4.211, 0.313, 5.217], [1.729, 1.108, 9.678], [0.158, 6.789, 9.629], [4.068, 3.817, 12.561], [4.63, 5.632, 10.635], [1.207, 7.929, 12.871], [2.19, 3.42, 10.57], [4.683, 4.481, 6.77], [1.493, 8.774, 11.533], [4.559, 8.932, 12.199], [5.566, 4.273, 14.561], [7.236, 5.582, 10.957], [3.076, 2.492, 6.008], [8.361, 1.898, 10.786], [9.469, 6.4, 10.656], [6.43, 4.784, 8.653], [1.139, 7.97, 10.182], [9.149, 4.119, 7.665], [6.581, 4.173, 15.707], [2.651, 0.53, 7.543], [4.73, 7.368, 12.583], [9.586, 7.378, 6.651], [9.504, 0.503, 5.226], [8.792, 3.213, 5.226], [6.974, 1.133, 5.036], [3.931, 1.607, 11.028], [6.045, 9.573, 6.381], [4.916, 2.656, 11.795], [5.433, 1.809, 6.924], [8.686, 4.574, 6.171], [8.953, 1.061, 12.076], [9.361, 9.983, 12.164], [1.245, 4.646, 10.862], [1.196, 0.878, 8.177], [9.296, 9.398, 13.687], [10.424, 8.464, 5.754], [7.97, 2.59, 18.955], [6.155, 0.234, 17.135], [1.047, 2.543, 18.994], [8.108, 6.659, 17.294], [9.781, 1.184, 20.892], [2.754, 3.999, 18.552], [4.515, 7.809, 19.073], [4.601, 5.129, 18.78], [4.432, 1.294, 17.366], [9.808, 3.917, 18.53], [9.64, 9.295, 18.615], [6.245, 9.284, 18.599], [6.281, 4.963, 22.28], [9.856, 5.438, 17.123], [4.532, 8.915, 22.645], [2.8, 5.436, 17.031], [4.532, 7.547, 21.175], [2.66, 2.654, 17.002], [2.777, 3.712, 20.695], [6.281, 6.43, 20.886], [9.784, 3.712, 20.698], [9.78, 4.961, 22.283], [2.779, 1.183, 20.889], [7.968, 1.27, 17.101], [4.528, 3.666, 22.645], [1.034, 8.911, 22.646], [6.246, 7.856, 17.145], [9.78, 6.431, 20.89], [0.89, 10.36, 18.586], [1.033, 3.665, 22.657], [1.03, 0.854, 22.707], [8.031, 0.858, 22.706], [7.992, 10.444, 18.797], [8.027, 6.109, 22.704], [6.288, 3.71, 20.697], [4.532, 0.856, 22.699], [1.054, 5.073, 18.83], [4.532, 2.297, 21.174], [6.288, 8.96, 20.692], [1.078, 1.304, 17.187], [1.03, 7.546, 21.172], [1.03, 6.108, 22.704], [8.032, 7.548, 21.172], [1.061, 6.606, 17.342], [6.439, 2.933, 16.85], [4.494, 1.465, 15.303], [2.841, 0.129, 17.074], [1.096, 7.812, 19.0], [9.781, 10.208, 22.278], [2.764, 9.232, 18.591], [4.481, 10.339, 18.91], [4.581, 2.602, 18.955], [2.783, 6.432, 20.89], [6.283, 10.212, 22.276], [9.783, 8.961, 20.691], [8.395, 6.758, 15.24], [6.358, 4.01, 18.661], [8.052, 7.867, 19.019], [1.03, 2.299, 21.181], [8.033, 2.301, 21.179], [2.78, 10.208, 22.276], [8.036, 3.666, 22.656], [0.952, 7.605, 15.376], [9.801, 7.979, 17.108], [2.78, 4.96, 22.281], [6.285, 1.182, 20.887], [5.66, 9.348, 11.072], [4.533, 6.108, 22.707], [8.034, 8.915, 22.648], [4.526, 6.636, 17.43], [2.78, 8.96, 20.69], [2.979, 7.948, 17.062], [9.812, 2.427, 17.056], [3.44, 3.666, 14.874], [0.892, -0.01, 15.386], [3.862, 5.65, 12.339], [8.179, 2.628, 13.56], [8.024, 5.145, 18.753], [10.207, 9.197, 15.34], [0.112, 5.202, 14.479], [9.31, 10.297, 16.686], [2.95, 9.397, 15.048], [1.403, 6.446, 13.919], [5.775, 0.811, 14.292], [0.377, 9.957, 11.606], [4.908, 9.757, 13.576], [6.339, 5.38, 16.848], [7.203, 7.311, 12.523], [3.05, 9.246, 11.63], [8.176, 4.17, 15.27]]}, "run_times": ["melt and quench of 2 cells with the learned potential PET-MAD, 64 runs (162 atoms): 1,758 to 5,861 s each on 4 vCPUs (AMD EPYC, Intel Xeon).", "r²SCAN relaxation, 127 runs (162 atoms): 90 to 885 s each on 16 vCPUs (AMD EPYC, Intel Xeon).", "HSE06 single point, 4 runs (162 atoms): 445 to 780 s each on 16 vCPUs (AMD EPYC, Intel Xeon)."]}